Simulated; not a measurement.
{"formula": "Mg2(AsO4)F", "space_group": "Cc", "property": "electronic permittivity and Born charges", "method": {"name": "HSE06 perturbation theory, with the ions held, on the structure from r²SCAN", "program": "dft", "known_error": "In our tests of HSE06 on 19 crystals without moments, the electronic permittivity was typically 2% from the measured one, and at worst 35% too low."}, "notes": ["The indices and the reflectance, at normal incidence, hold well below the gap and above the vibrations, and the polarisability is by Clausius and Mossotti's relation. A single permittivity is a mean over directions, and the single index and the reflectance follow from the mean electronic permittivity. The principal indices are listed lowest first, and the birefringence is their spread.", "Tensors have x along a and y in the plane of a and b, and a Born tensor is that of the atom at its site's listed position, with a row for each direction of the field. An element's sites are numbered in the structure's order.", "The structure's stability wasn't tested in HSE06.", "The remaining notes are on the crystal's structure and ground state.", "The gap in r²SCAN is typically 20 to 30% too narrow, by our tests."], "values": {"electronic_permittivity": 2.58, "refractive_index": 1.61, "principal_refractive_indices": [1.598, 1.6, 1.624], "birefringence": 0.027, "reflectance_below_the_gap": 0.054, "electronic_polarisability_Å3_per_formula_unit": 7.69, "electronic_permittivity_tensor": [[2.55, 0, 0], [0, 2.56, 0], [0, 0, 2.64]], "born_charges_e": [{"site": "Mg1", "mean": 2.2, "tensor": [[2.08, -0.06, -0.14], [-0.04, 2.4, 0.1], [0.05, 0.12, 2.13]]}, {"site": "Mg2", "mean": 2.21, "tensor": [[2.23, 0.17, 0.13], [0.04, 2.08, 0.16], [-0.04, -0.03, 2.33]]}, {"site": "Mg3", "mean": 2.16, "tensor": [[2.27, -0.16, 0.21], [-0.03, 1.94, -0.16], [0.04, 0, 2.26]]}, {"site": "Mg4", "mean": 2.13, "tensor": [[1.97, 0, -0.15], [0.02, 2.43, -0.04], [0.08, -0.07, 2.0]]}, {"site": "As1", "mean": 3.26, "tensor": [[3.18, 0.02, 0], [-0.1, 3.14, -0.2], [-0.01, -0.14, 3.46]]}, {"site": "As2", "mean": 3.3, "tensor": [[3.2, 0.03, -0.02], [-0.13, 3.24, -0.2], [-0.04, -0.14, 3.46]]}, {"site": "O1", "mean": -1.58, "tensor": [[-1.47, 0.21, 0.2], [0.23, -1.83, -0.3], [0.17, -0.28, -1.46]]}, {"site": "O2", "mean": -1.63, "tensor": [[-1.39, 0.13, -0.37], [0.07, -1.37, -0.22], [-0.35, -0.24, -2.12]]}, {"site": "O3", "mean": -1.64, "tensor": [[-1.38, -0.14, -0.39], [-0.06, -1.37, 0.22], [-0.32, 0.22, -2.18]]}, {"site": "O4", "mean": -1.59, "tensor": [[-1.47, -0.17, 0.19], [-0.18, -1.84, 0.3], [0.18, 0.29, -1.45]]}, {"site": "O5", "mean": -1.62, "tensor": [[-1.18, -0.03, 0.08], [-0.04, -1.94, 0.3], [-0.06, 0.36, -1.75]]}, {"site": "O6", "mean": -1.64, "tensor": [[-2.1, 0.28, 0.12], [0.32, -1.35, 0.17], [0.13, 0.09, -1.47]]}, {"site": "O7", "mean": -1.6, "tensor": [[-2.06, 0.23, 0.12], [0.28, -1.3, 0.13], [0.15, 0.05, -1.43]]}, {"site": "O8", "mean": -1.63, "tensor": [[-1.13, -0.05, 0.09], [-0.12, -1.96, 0.31], [-0.04, 0.36, -1.79]]}, {"site": "F1", "mean": -1.18, "tensor": [[-1.31, -0.21, 0.02], [-0.19, -1.27, 0.02], [0.08, 0, -0.95]]}, {"site": "F2", "mean": -1.16, "tensor": [[-1.44, 0.1, -0.1], [0.08, -1.01, -0.08], [-0.05, -0.03, -1.04]]}]}, "structure": {"cell": {"a": 12.986, "b": 6.497, "c": 9.868, "beta": 116.37}, "sites": [["Mg", "4a", 0, 0.1089, 0], ["Mg", "4a", 0.0879, 0.2513, 0.344], ["Mg", "4a", 0.2034, 0.2909, 0.8787], ["Mg", "4a", 0.3091, 0.1168, 0.2389], ["As", "4a", 0.3185, 0.3903, 0.6727], ["As", "4a", 0.4697, 0.1002, 0.058], ["O", "4a", 0.0142, 0.1993, 0.4907], ["O", "4a", 0.0681, 0.4585, 0.7333], ["O", "4a", 0.2144, 0.4453, 0.4985], ["O", "4a", 0.2738, 0.1883, 0.7412], ["O", "4a", 0.3411, 0.4188, 0.2981], ["O", "4a", 0.3425, 0.1556, 0.0604], ["O", "4a", 0.4403, 0.3374, 0.6604], ["O", "4a", 0.452, 0.0942, 0.4368], ["F", "4a", 0.1111, 0.0734, 0.9058], ["F", "4a", 0.1495, 0.1596, 0.1987]], "relaxed_in": "r²SCAN", "starting_structure": "a guess, made by putting other elements into another crystal's structure, and relaxing or resizing it with learned potentials"}, "ground_state": {"method": "r²SCAN", "program": "dft", "energy_above_hull_meV_per_atom": 0, "magnetic_order": "none"}, "run_times": {"this_property": ["HSE06 single point (32 atoms, 12 k-points): 44 s on 16 vCPUs (Intel Xeon).", "HSE06 DFPT permittivity and Born charges with their ground state (32 atoms, 12 k-points, further k-points of its own for the field's response): 5.6 min on 16 vCPUs (Intel Xeon).", "Together these used 1.7 vCPU-hours."]}}